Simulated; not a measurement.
{"formula": "Sr(OH)2", "space_group": "Pnma", "property": "relaxed structure and ground state", "method": {"name": "BEEF-vdW", "program": "VASP 6.6.1", "in_general": "The crystal is relaxed with density functional theory in VASP, a plane-wave PAW code, using BEEF-vdW, a nonlocal van der Waals functional that was trained on molecules, solids and surfaces, with spin. DFT starts from a learned potential's guess (PET-MAD or PET-OMat) where that lies near the starting structure, and from the starting structure too where the guess goes far. A few collinear magnetic orders are tried wherever a moment survives, and the relaxation keeps the starting symmetry unless such an order lowers it. All this is at 0 K, for perfectly ordered crystals, without zero-point energy, spin–orbit coupling or a Hubbard U. VASP gives the energies, forces and stresses, and our own optimiser moves the atoms and the cell, with the stress corrected for the finite cutoff."}, "values": {"volume_Å3_per_atom": 12.74, "density_g_per_cm3": 3.17, "formation_energy_eV_per_atom": -1.849, "band_gap_eV": 4.15, "least_direct_gap_eV": 4.26, "magnetic_order": "none"}, "structure": {"cell": {"a": 10.265, "b": 3.991, "c": 6.217}, "sites": [["Sr", "4c", 0.1587, 0.25, 0.0923], ["O", "4c", 0.3618, 0.25, 0.8586], ["O", "4c", 0.4008, 0.25, 0.3484], ["H", "4c", 0.409, 0.25, 0.1937], ["H", "4c", 0.4553, 0.25, 0.8711]], "relaxed_in": "BEEF-vdW", "starting_structure": "a calculated one from the Materials Project", "before_relaxation": {"space_group": "Pnma", "cell": {"a": 9.838, "b": 3.913, "c": 6.011}, "sites": [["Sr", "4c", 0.1595, 0.25, 0.1024], ["O", "4c", 0.3752, 0.25, 0.8731], ["O", "4c", 0.3937, 0.25, 0.3457], ["H", "4c", 0.4079, 0.25, 0.1849], ["H", "4c", 0.4735, 0.25, 0.8713]]}}, "notes_on_the_results": {"notes": ["Relaxed Sr(OH)₂: space group Pnma, 20 atoms in the primitive cell, 12.74 Å³ per atom, 3.17 g/cm³", "Neighbours: Sr has 7 O at 2.54 to 2.95 Å. O1 has 1 H at 0.96 Å and 3 Sr (1 at 2.54 and 2 at 2.60 Å). O2 has 1 H at 0.97 Å and 4 Sr (2 at 2.58, 1 at 2.67 and 1 at 2.95 Å). H1 has 1 O at 0.97 Å, and faces 1 O at 2.14 Å (O–H···O 162°). H2 has 1 O at 0.96 Å, and faces 2 O at 2.83 Å (O–H···O 119°, beyond van der Waals contact). The shortest Sr–Sr distance is 3.99 Å.", "Formation energy: −1.849 eV per atom, from fcc Sr (space group Fm-3m), O₂ molecules and H₂ molecules.", "Magnetism: no moments survive from a start with parallel spins.", "Band gap (BEEF-vdW): 4.15 eV, indirect, from the zone-boundary point k = (0, 0, 0.5) to Γ. The least direct gap is 4.26 eV, at Γ. Here k is in the reciprocal axes of the conventional cell."]}, "run_times": {"this_calculation": ["VASP, BEEF-vdW single point, 2 runs (20 atoms): 66 s (24 k-points, spin-polarised, light settings) and 83 s (96 k-points) on 32 vCPUs (AMD EPYC).", "The learned potential PET-OMat, finite-difference Hessian to precondition DFT's relaxation (20 atoms): 11 s on 4 vCPUs (AMD EPYC).", "VASP, BEEF-vdW relaxation (20 atoms, 24 k-points, 11 steps): 7.5 min on 32 vCPUs (AMD EPYC).", "VASP, BEEF-vdW single point with band energies (20 atoms, 36 k-points, bands at 100 k-points): 2.5 min on 32 vCPUs (AMD EPYC).", "Together these used 6.7 vCPU-hours."]}}